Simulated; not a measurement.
{"formula": "Cu6NbVTe8", "space_group": "P-42m", "property": "point defect", "of": {"defect": "Nb on Cu's site", "site": ["Cu", "2e", 0.5, 0, 0]}, "method": {"name": "HSE06 supercell at one k-point, with the atoms held where r²SCAN+rVV10 left them after a search in PBEsol, and corrected for its size", "program": "VASP 6.6.1, with our DFT code for the band gap and the permittivities, and pydefect 0.10.1 for the correction"}, "notes": ["Charges from +4 to −2 were calculated, in a supercell of 64 atoms whose images lie 11.8 Å apart. There, at one mean-value k-point, away from Γ, VASP relaxed 28 defect structures with PBEsol, and then, with r²SCAN+rVV10, the best at each charge that the defect held. A relaxation stops, often at its first step in the second functional, once it is predicted to gain under 4 meV more in the first or 8 meV in the second, and that gain is counted. One that runs out of steps may have up to 50 meV left. The size correction (after Kumagai and Oba) uses a static permittivity of 10.5 to 10.6 by axis. Of three sites it is on the one that is lowest at a charge of +4, by 0.10 and 0.10 eV in PBEsol. Its other charges were started only there, and on another site its levels may differ.", "Where Nb has a partly filled d or f shell, its levels are less sure, since its structures and spins come from semilocal functionals, and a hybrid too can misplace such a shell.", "Each charge's spin was chosen at a k-point that splits degenerate levels, and in PBEsol unless another came close there, so a higher one may be the true one. Only the nearest neighbours are listed, so longer bonds may be left out.", "The remaining notes are on the crystal's structure and ground state.", "r²SCAN+rVV10 puts Cu's and Ag's filled d levels too high, so such a compound's gap is typically 0.6 to 1.1 eV too narrow, and can close."], "caution": "Some of these results are doubtful; see the notes after them.", "values": {"host_band_gap_eV": 1.35, "stable_charges": [1, 0, -1], "further_charges_may_be_stable": true, "transition_levels": [{"charges": "+1/0", "above_valence_band_eV": 0.43, "below_conduction_band_eV": 0.92}, {"charges": "0/-1", "above_valence_band_eV": 1.14, "below_conduction_band_eV": 0.22}]}, "structure": {"cell": {"a": 5.877, "c": 11.739}, "sites": [["Cu", "2e", 0.5, 0, 0], ["Cu", "2f", 0.5, 0, 0.5], ["Cu", "2g", 0, 0, 0.2506], ["Nb", "1a", 0, 0, 0], ["V", "1c", 0, 0, 0.5], ["Te", "4n", 0.252, 0.252, 0.3745], ["Te", "4n", 0.2606, 0.2606, 0.8691]], "relaxed_in": "r²SCAN+rVV10", "starting_structure": "a guess, made by putting other elements into another crystal's structure, and relaxing or resizing it with learned potentials"}, "ground_state": {"method": "r²SCAN+rVV10", "program": "our DFT code", "energy_above_hull_meV_per_atom": 0, "magnetic_order": "none"}, "notes_on_the_results": {"notes": ["VASP then ran HSE06 on four of the defect's structures and on the perfect cell, with the atoms held. Those are the states that were stable in r²SCAN or might become so, with any other spin that lay lowest in PBEsol but that neither of the two could hold, and the hybrid hasn't tested any other charge. The valence-band top is the perfect cell's highest level, moved by r²SCAN's step from its k-point to the true top, and the gap of 1.4 eV is HSE06's by our DFT code. These values leave out spin–orbit coupling, which narrows the ground state's gap by 0.08 eV.", "As the Fermi level rises through the gap, the defect's charge seems to go from +1 to 0, then −1. (+1/0) lies 0.43 eV above the valence-band top and 0.92 eV below the conduction-band bottom. (0/−1) lies 1.14 eV above the valence-band top and 0.22 eV below the conduction-band bottom.", "Counting from the valence-band top, the study from r²SCAN+rVV10's energies, in the same gap, has (+1/0) at 0.54 eV; (0/−1) at 1.16 eV.", "At a charge of +1, with one unpaired electron and 79% of the atoms' spin on three Nb, it has 4 Te at 2.72 Å and 2 Nb at 2.96 Å, where Cu had 4 Te at 2.59 Å and 2 Nb at 2.94 Å. At a charge of 0, with two unpaired electrons and 43% of the atoms' spin on one Nb, it has 4 Te at 2.74 Å and 2 Nb at 2.96 Å, where Cu had 4 Te at 2.59 Å and 2 Nb at 2.94 Å. At a charge of −1, with one unpaired electron and 61% of the atoms' spin on one Nb, it has 4 Te at 2.72 Å and 2 Nb at 2.99 Å, where Cu had 4 Te at 2.59 Å and 2 Nb at 2.94 Å.", "The study in r²SCAN has these doubts, which the hybrid hasn't tested. A separate search, for the crystal's doping limits, found this defect lower, with a formation energy at the valence-band top of 1.80 eV at a charge of +1, though perhaps on another site. So a stable charge or a level may be missing or wrong here."], "on_the_method": {"known_error": "This sort of defect wasn't checked systematically, but donors' levels deeper than 0.1 eV were 0.3 eV from measured ones on average, and anion vacancies' 0.5 eV."}}, "run_times": {"this_property": ["Our DFT code, r²SCAN single point, 2 runs (16 atoms): 22 s (32 k-points) and 39 s (100 k-points) on 4 vCPUs (AMD EPYC).", "Our DFT code, r²SCAN single point with band energies (16 atoms, 64 k-points, bands at 59 k-points): 23 s on 16 vCPUs (AMD EPYC).", "Our DFT code, r²SCAN single point with band energies, 2 runs (16 atoms): 32 s (64 k-points, bands at 13 k-points) and 33 s (75 k-points, bands at 4 k-points) on 4 vCPUs (AMD EPYC).", "Our DFT code, HSE06 single point with band energies (16 atoms, 75 k-points, bands at 5 k-points): 3.9 min on 32 vCPUs (AMD EPYC).", "Our DFT code, r²SCAN DFPT Γ-point phonons, permittivity and Born charges with their ground state (16 atoms, 64 k-points, further k-points of its own for the field's response): 2.1 min on 16 vCPUs (AMD EPYC).", "pydefect, finite-size charge corrections, 28 runs: 2 to 3 s each on 4 vCPUs, summing to 61 s.", "Its runs, timed or not, include those on the perfect crystal, and the semilocal search for the defect's structures."]}}